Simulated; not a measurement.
{"formula": "Cu2ZrIn0.75Al0.25", "space_group": "Fm-3m", "property": "random alloy", "of": {"alloy": "Cu2ZrIn1-xAlx", "x": 0.25}, "method": {"name": "r²SCAN on a special quasirandom cell of 64 atoms, at 0 K and without the entropy of mixing", "program": "The DFT code, and icet 4.0 for the arrangement", "known_error": "We have no test on such alloys, and in our tests on eight alloys of two metals, the mixing energy missed the measured or fitted one by 17 meV per atom on average, and by 48 in Cu–Au."}, "notes": ["Neither end member was found to have moments, and the cell was calculated without spin.", "The cell holds only 4 Al atoms, so it is a rough stand-in for a random alloy.", "The distances are means over each shared site's 8 nearest atoms."], "structure": {"cell": {"a": 6.342}, "sites": [["Cu", "8c", 0.25, 0.25, 0.25], ["Zr", "4a", 0, 0, 0], [{"In": 0.75, "Al": 0.25}, "4b", 0.5, 0.5, 0.5]], "relaxed_in": "r²SCAN", "starting_structure": "one between the relaxed Cu2ZrIn and Cu2ZrAl, both begun in the structure of Cu2ZrIn, which is a measured one from the Crystallography Open Database"}, "values": {"mixing_energy_meV_per_atom": 0.3, "interaction_parameter_eV_per_shared_site": 0.007, "formation_energy_eV_per_atom": -0.308, "density_g_per_cm3": 8.1, "volume_Å3_per_atom": 15.95, "volume_above_vegards_law_percent": 0.1, "mean_nearest_neighbour_distances_Å": {"Cu–In": 2.78, "Cu–Al": 2.66}}, "ground_state": {"method": "r²SCAN", "program": "dft", "energy_above_hull_meV_per_atom": 7}, "notes_on_the_results": {"notes": ["Among measured and predicted phases the hull is of Cu2ZrIn (Fm-3m), Zr6Cu16Al7 (Fm-3m), Zr2Cu2In (P4_2/mnm) and Zr2In3 (P4/m), and lies 7 meV per atom below the end members in this structure, from which the mixing energy is taken.", "The mixing energy takes the end members on the cell's own k-points, and would be 0.7 meV per atom with them on their usual meshes. In our tests on small cells of metals, the k-points left errors of up to 4 meV per atom in the mixing energy.", "The structure is the supercell's average, in Cu2ZrIn's symmetry, and the atoms lie up to 0.15 Å from its sites. A learned potential took the relaxation's first steps, and DFT finished it.", "The formation energy is relative to fcc Cu, ω-Zr (lower in r²SCAN than its usual form), fcc Al and tetragonal In."]}, "run_times": {"this_property": ["r²SCAN single point, 4 runs (4 atoms): from 3 s (5×5×5 k-mesh, spin-polarised) to 7 s (8×8×8 k-mesh, spin-polarised, light settings) on 4 vCPUs (AMD EPYC), summing to 16 s.", "r²SCAN relaxation, 2 runs (4 atoms): 8 s (8×8×8 k-mesh, 4 steps) and 11 s (15×15×15 k-mesh, 5 steps) on 4 vCPUs.", "r²SCAN single point with band energies (4 atoms, 9×9×9 k-mesh, bands at 132 k-points): 7 s on 4 vCPUs (AMD EPYC).", "The learned potential PET-MAD, first guess at the structure, which DFT may not use (4 atoms): 16 s on 4 vCPUs (AMD EPYC).", "r²SCAN single point, 6 runs (4 atoms): from 5 s (8×8×8 k-mesh, light settings) to 22 s (1,536 k-points) on 4 vCPUs (AMD EPYC), summing to 64 s.", "r²SCAN single point (64 atoms, 96 k-points): 3.4 min on 16 vCPUs (AMD EPYC).", "r²SCAN relaxation, 2 runs (4 atoms): 7 s (9×9×9 k-mesh, 5 steps) and 12 s (15×15×15 k-mesh, 3 steps) on 4 vCPUs (AMD EPYC).", "r²SCAN relaxation (64 atoms, 48 k-points, 4 steps): 3.7 min on 16 vCPUs (AMD EPYC).", "r²SCAN single point with band energies (4 atoms, 9×9×9 k-mesh, bands at 132 k-points): 5 s on 4 vCPUs (Intel Xeon).", "The learned potential PET-MAD, relaxations of the shaken end members, with the choice of their supercell (64 atoms): 45 s on 4 vCPUs (AMD EPYC).", "icet and the learned potential PET-MAD, search for a special quasirandom structure, and its relaxation to start DFT from (64 atoms): 33 s on 4 vCPUs (AMD EPYC).", "Together these used 2.1 vCPU-hours.", "Its runs, timed or not, include those on its pure end members."]}}